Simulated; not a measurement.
{"step": "Zr(CH3O)(MeCp)* → Zr(MeCp)* + CH3O*", "abbreviations": {"MeCp": "methylcyclopentadienyl, C6H7"}, "face": "D0₂₃-ZrAl₃(110)", "about": "Part of a network of reactions for the thermal atomic layer deposition of ZrAl3 on itself. The slab was cut from the crystal at rev-vdW-DF2's lattice (a = 4.007, c = 17.296 Å), and is 8.6 Å thick, with its lowest 57% of atoms held and Al outermost. In rev-vdW-DF2 it had the lowest surface energy of 26 endings of 5 low-index faces that aren't polar, each in its smallest cell, at chemical potentials midway between those of the film's equilibria with its two neighbouring solids. In rev-vdW-DF2's tests of this slab with Cl, CO and an adatom, a finer k-mesh than the energies' moved an energy of adsorption by up to 0.03 eV (1.9%), a wider cell (where the site was the same) by 0.01 eV (0.7%), and more held layers by 0.05 eV (3.6%), where the percentages are of those energies' mean size. The film is taken to be this form of the crystal, though it may grow in another, or be amorphous.", "method": "Plane-wave PAW DFT in our DFT code. rev-vdW-DF2 made the structures and vibrations, from starts that learned potentials proposed, and r²SCAN+rVV10, optB88-vdW and RPBE are single points on those structures. optB88-vdW is close kin to rev-vdW-DF2, so their agreement shows little, and RPBE has no dispersion, so it binds large fragments too weakly. A star marks what is adsorbed. Each fragment is alone in its cell on a clean face, where a film that grows is crowded and rough. Energies are electronic, with no zero-point energy unless they say so. The slab is Al66Zr18, with its lowest 48 atoms held, in a cell of 1.47 nm² by 27.5 Å, with a dipole correction. Its k-mesh is 2×2 shifted for structures and 3×3 shifted for energies, which are extrapolated from a Gaussian smearing of 0.2 eV. Each energy had a search for lower electronic states. rev-vdW-DF2's also tested for a magnet, and the other methods have spin only where it found one. Wavenumbers are with the slab held still, so by the reduced mass the stretch of a bond to one of its atoms is too low, by up to about half where that atom is much the lighter. Reactants and products are each at their lowest found, and apart, from runs that aren't among those timed here. Atoms count as bonded within 1.22 times the sum of their covalent radii plus 0.1 Å, and hollows of different stacking aren't told apart.", "search": "The learned potential PET-MAD began 18 scans and 40 guesses with the bonds half made, and refined the lowest, which it also tried at 24 other places. Another learned potential climbed from 32 copies of the lowest tops. DFT tried 4 of the lowest paths, and a lower one may exist. Moves between sites and conformers are taken to be faster than the step. One calculator jumped between all these structures, which is the likely cause of any warning on its trajectory's energy.", "known_errors": ["Against 15 barriers of small molecules on Ru, Rh, Ir and NiAl, derived from measurements (three are those of functionals that match molecular beams, one of them RPBE), the mean absolute error was 0.41 eV (46% of the mean size) in rev-vdW-DF2, 0.50 (55%) in r²SCAN+rVV10, 0.35 (39%) in optB88-vdW and 0.16 (18%) in RPBE. On average rev-vdW-DF2 put the 7 from the gas 0.56 eV (77%) too low, the 5 splittings on the surface 0.29 eV (31%) too low and the 3 recombinations 0.28 eV (22%) too high. In rev-vdW-DF2, 29 differences between them of over 0.2 eV (0.87 on average) were 58% off, and 86% had the right sign. So rev-vdW-DF2 missed our pass mark (0.2 eV and 25%, with differences under 50% off and 85% right in sign). RPBE met it. Trends between faces are barely tested. No measured case had a halogen, a precursor or a large ligand, or was on Mo or a silicide.", "In all 26 whole reactions that were checked against tabulated enthalpies (of metal halides, carbonyls and RuO₄), all four methods put the way from the gaseous precursor to the film too far uphill, by a mean 1.6 to 1.9 eV a molecule (47% to 57% of the mean size). Their spread doesn't show this error, and how it's shared among the steps is unknown.", "A random 162 steps were searched again on PET-MAD alone, about three times as hard and from another seed. In rev-vdW-DF2 its top was over 0.1 eV lower (about 14% of a typical barrier) in 24, and that much higher in 11. Only 10 of the lower ones were converged saddles that lead to the products, and those were at most 0.5 eV lower.", "As a test of the program alone, VASP made r²SCAN+rVV10 single points on the same structures for 1099 steps of smaller fragments without spin. Its barriers differed from our DFT code's by a mean 0.004 eV (0.6% of their mean size), and by at most 0.03."], "outcome": "The top is a saddle that was converged on DFT's forces, with a negative curvature along its mode. DFT relaxations from its two sides gave the structures before and after it. Those could stop at 0.05 eV/Å, so either may be a shelf and no true minimum.", "top_above_the_reactants_eV": {"rev-vdW-DF2": 0.82, "r²SCAN+rVV10": 0.93, "optB88-vdW": 0.83, "RPBE": 0.74, "range": "0.19 eV, 23% of their mean size (0.11 eV without RPBE)"}, "reaction_energy_eV": {"rev-vdW-DF2": -0.09, "r²SCAN+rVV10": -0.08, "optB88-vdW": -0.08, "RPBE": -0.27, "range": "0.19 eV, 146% of their mean size (0.01 eV without RPBE)", "signs": "agree"}, "rates": {"about": "By transition-state theory, at kT/h over the highest in free energy of the top and the two sides, with no tunnelling, diffusion or count of equivalent paths. Where two fragments meet, a constant is per site, and is to be multiplied by both coverages. The adsorbate's atoms vibrate harmonically on a rigid slab, with imaginary modes and those under 50 cm⁻¹ raised to that, which understates the entropy of what is loosely bound.", "°C": [200, 300, 400], "forward": {"rev-vdW-DF2_zero_point_change_to_the_top_eV": -0.03, "rev-vdW-DF2_prefactor_over_the_top_at_300_°C_per_s": "5.6e+12", "log10_rate_constant_per_s": {"rev-vdW-DF2": [4.3, 5.8, 6.9], "r²SCAN+rVV10": [3.1, 4.8, 6.0], "optB88-vdW": [4.2, 5.7, 6.8], "RPBE": [5.1, 6.5, 7.5], "range": [2.0, 1.7, 1.5], "range_without_RPBE": [1.2, 1.0, 0.9]}}, "backward": {"rev-vdW-DF2_zero_point_change_to_the_top_eV": -0.02, "rev-vdW-DF2_prefactor_over_the_top_at_300_°C_per_s": "1.9e+12", "log10_rate_constant_per_s": {"rev-vdW-DF2": [2.8, 4.5, 5.6], "r²SCAN+rVV10": [1.7, 3.6, 4.9], "optB88-vdW": [2.9, 4.5, 5.7], "RPBE": [1.7, 3.6, 4.9], "range": [1.2, 0.9, 0.8], "range_without_RPBE": [1.2, 0.9, 0.8]}}}, "in_rev-vdW-DF2": {"apart": {"Zr(CH3O)(MeCp)*": "Zr to 5 Al; O to 1 Al", "Zr(MeCp)*": "Zr to 5 Al", "CH3O*": "O to 2 Al"}, "along_the_path": {"before": {"eV_against_the_top_on_the_structures_mesh": -0.82, "parting_Zr1–O19_Å": 2.15, "bonded": "Zr to 5 Al; O to 1 Al"}, "top": {"eV_against_the_top_on_the_structures_mesh": 0.0, "parting_Zr1–O19_Å": 3.01, "bonded": "Zr to 5 Al; O to 2 Al"}, "after": {"eV_against_the_top_on_the_structures_mesh": -0.34, "parting_Zr1–O19_Å": 3.93, "bonded": "Zr to 5 Al and 1 Zr; O to 2 Al"}}, "at_the_top": {"bonds_to_the_slab_Å": {"Zr1–Al(s)": [2.8, 2.84, 2.94, 2.96, 3.0], "O19–Al(s)": [1.87, 2.35]}, "own_bonds_Å": {"Zr1–C6": 2.56, "C2–C6": 1.5, "Zr1–C7": 2.51, "C6–C7": 1.43, "Zr1–C9": 2.47, "C7–C9": 1.43, "Zr1–C11": 2.46, "C9–C11": 1.42, "Zr1–C13": 2.51, "C6–C13": 1.42, "C11–C13": 1.43, "C15–O19": 1.45}, "bader_charge_e": -0.23, "bader_charges_e": {"Zr1": 1.23, "C2": 0.03, "C6": -0.11, "C7": -0.18, "C9": -0.16, "C11": -0.17, "C13": -0.16, "C15": 0.44, "O19": -1.38}, "work_function_eV": {"clean": 4.21, "with_it": 3.78}, "largest_move_of_a_slab_atom_Å": 0.38, "wavenumbers_cm-1": "161i 46 54 60 82 96 125 142 152 157 182 197 204 301 319 326 346 388 593 599 622 754 767 819 828 853 919 935 963 1009 1013 1029 1053 1123 1125 1214 1220 1338 1359 1372 1383 1402 1424 1431 1437 1439 1472 2902 2923 2970 2975 2994 3006 3113 3123 3136 3152", "structure_Å": "Zr1 0.00 0.00 1.30; C2 2.54 1.91 3.12; H3 2.52 2.65 2.31; H4 2.73 2.45 4.07; H5 3.39 1.23 2.94; C6 1.25 1.15 3.22; C7 -0.06 1.71 3.14; H8 -0.28 2.76 2.99; C9 -1.01 0.69 3.45; H10 -2.09 0.82 3.53; C11 -0.28 -0.51 3.70; H12 -0.72 -1.48 3.94; C13 1.10 -0.23 3.54; H14 1.93 -0.93 3.68; C15 0.52 -3.67 2.36; H16 1.44 -3.12 2.62; H17 0.80 -4.69 2.05; H18 -0.14 -3.72 3.24; O19 -0.17 -3.00 1.28; Al(s) 0.08 0.13 -1.49; Al(s) -2.50 0.62 0.11; Al(s) -0.47 2.61 0.04; Al(s) 0.70 -2.45 -0.27; Al(s) 2.56 -0.37 -0.14; Al(s) -1.36 -4.36 -0.23"}}, "run_times": ["a search for a fragment's poses with the learned potential PET-MAD (103 atoms): 1,153 s on 16 vCPUs (Intel Xeon).", "a search for a step's saddles with the learned potential PET-MAD (103 atoms): 1,412 s on 16 vCPUs (AMD EPYC).", "rev-vdW-DF2 search for a saddle and its ends in our DFT code, with the learned potential PET-MAD choosing the steps, 2 runs (103 atoms): 380 to 1,294 s each on 16 vCPUs (AMD EPYC, Intel Xeon).", "rev-vdW-DF2 relaxation of a slab in our DFT code (84 atoms): 34 s on 16 vCPUs (Intel Xeon).", "rev-vdW-DF2 single point on a slab in our DFT code, with a search for lower electronic states, 3 runs (84 to 103 atoms): 20 to 347 s each on 16 vCPUs (AMD EPYC).", "r²SCAN+rVV10 single point on a slab in our DFT code, with a search for lower electronic states, 2 runs (84 to 103 atoms): 112 to 116 s each on 16 vCPUs (AMD EPYC).", "optB88-vdW single point on a slab in our DFT code, with a search for lower electronic states, 2 runs (84 to 103 atoms): 71 to 211 s each on 16 vCPUs (AMD EPYC, Intel Xeon).", "RPBE single point on a slab in our DFT code, with a search for lower electronic states, 2 runs (84 to 103 atoms): 30 to 37 s each on 16 vCPUs (AMD EPYC).", "searches for saddles and their ends with a learned potential, and not DFT (103 atoms): 38 s on one shared H100.", "rev-vdW-DF2 force constants of an adsorbate by finite differences in our DFT code, 4 runs (103 atoms): 591 to 1,234 s each on 16 vCPUs (Intel Xeon)."]}